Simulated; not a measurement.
{"formula": "KFeBP2O8(OH)", "space_group": "P2_1/c", "property": "effective masses", "method": {"name": "r²SCAN+U without spin–orbit coupling or phonons, as the bare bands' conductivity masses, averaged over each edge's carriers at 300 K", "program": "The DFT code and BoltzTraP2 26.3.1"}, "notes": ["A carrier's mass is the harmonic mean over directions.", "The distance to the next band is the least at one k-point, among the states within 0.1 eV of the edge.", "The moments are held in their order, which a real crystal may have lost at 300 K. Another order, even of nearly the same energy, can halve or double a heavy mass.", "Values are capped at 50 mₑ. A heavier mass is only rough, and the interpolation's noise can make it far too light.", "These masses can depend strongly on the U, and with the same U two codes differed by a quarter in one of our tests. Real carriers in such a crystal may hop as small polarons, which are left out.", "Coordinates of k are in the reciprocal axes of the conventional cell.", "The remaining notes are on the crystal's structure and ground state.", "In our tests on oxides, the gap in r²SCAN with a U missed measured ones by 0.5 eV on average, and was about as often too wide as too narrow.", "r²SCAN+U can choose the wrong magnetic order, or give one to a crystal that really has none."], "caution": "Some of these results are doubtful; see the notes after them.", "values": {"electron_mass_mₑ": "over 50", "electron_masses_by_direction_mₑ": {"along b": "over 50", "at 2° from a": "over 50", "at 2° from the normal to the ab plane": "over 50"}, "electron_density_of_states_mass_mₑ": 30, "effective_density_of_conduction_states_at_300_K_per_cm3": 4.2e+21, "conduction_bottom_at": "zone-boundary point k = (0, 0, 0.5)", "distance_to_the_next_conduction_band_of_its_spin_eV": 0.01, "hole_mass_mₑ": 9.7, "hole_masses_by_direction_mₑ": {"at 17° from [101]": 5.0, "along b": 15, "at 19° from [10−1]": 23}, "hole_density_of_states_mass_mₑ": 10, "effective_density_of_valence_states_at_300_K_per_cm3": 8.2e+20, "valence_top_at": "zone-boundary point k = (0, 0.5, 0)", "distance_to_the_next_valence_band_of_its_spin_eV": 0.0}, "structure": {"cell": {"a": 9.44, "b": 8.121, "c": 9.654, "beta": 101.47}, "sites": [["K", "4e", 0.1936, 0.083, 0.0804], ["Fe", "4e", 0.2097, 0.6566, 0.9346], ["H", "4e", 0.3962, 0.0899, 0.4995], ["B", "4e", 0.33, 0.0734, 0.6904], ["P", "4e", 0.0771, 0.5536, 0.2116], ["P", "4e", 0.4223, 0.7477, 0.7199], ["O", "4e", 0.0749, 0.5149, 0.8056], ["O", "4e", 0.0972, 0.6645, 0.0894], ["O", "4e", 0.1116, 0.6409, 0.3556], ["O", "4e", 0.1852, 0.0959, 0.7205], ["O", "4e", 0.3108, 0.0607, 0.5347], ["O", "4e", 0.3478, 0.6296, 0.8043], ["O", "4e", 0.3725, 0.7224, 0.5621], ["O", "4e", 0.4026, 0.571, 0.2633], ["O", "4e", 0.4105, 0.2228, 0.7392]], "relaxed_in": "r²SCAN+U (U = 2.5 eV on Fe)", "starting_structure": "a calculated one from the Materials Project"}, "ground_state": {"method": "r²SCAN+U", "program": "dft", "energy_above_hull_meV_per_atom": 0, "magnetic_order": "antiferromagnetic"}, "notes_on_the_results": {"notes": ["The conduction band comes within 0.02 eV of its bottom at the zone-boundary point k = (0, 0.5, 0) too.", "Electrons, whose edge lies at the zone-boundary point k = (0, 0, 0.5): 600 mₑ along b, 1000 at 2° from a and 6000 at 2° from the normal to the ab plane, with a harmonic mean of 1100. Their band comes within 0.02 eV of that edge at the zone-boundary point k = (0, 0.5, 0), where the gap counts as direct. Their density-of-states mass, with all bands and valleys, is 30.5 mₑ. At the edge's own wavevector, the next band of its spin lies 0.03 eV higher. Among the states within 0.1 eV of the edge, that vertical distance falls to about 0.01 eV."], "on_the_method": {"known_error": "We have no test on magnets or on bands as narrow as its electrons' and holes', whose masses depend strongly on the functional and the U, and whose real carriers often hop as small polarons."}}, "run_times": {"this_property": ["r²SCAN+U single point with band energies, 9 runs (60 atoms, 54 k-points, spin-polarised): from 36 s (bands at 1 k-point) to 4.1 min (bands at 160 k-points) on 16 vCPUs (AMD EPYC), summing to 24 min.", "BoltzTraP2, band interpolation and Boltzmann transport (60 atoms, 34 bands, 322 irreducible k-points): 9 s on 4 vCPUs (AMD EPYC).", "Together these used 6.5 vCPU-hours."]}}